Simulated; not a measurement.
{"formula": "Sr6Rh2Sn", "space_group": "Immm", "property": "magnetic ground state among collinear orders", "method": {"name": "r²SCAN", "program": "dft", "known_error": "On metals with no moment on V to Ni or in an f shell in our tests, it told rightly whether a magnet has a net moment or is an antiferromagnet in 4 of 7, gave moments to 7 of 18 that have no magnetic order, and made weak magnets' moments several times too large. Its competing phases and elements may have used any of our builds. Put on one zero, their energies agreed within 0.13 meV per atom in nine of ten, but about one magnetic run in fifty ended in another state."}, "notes": ["The moments are spins alone, and a site's is that within a sphere whose radius is about 0.4 of its atom's shortest bond.", "A label such as Sr1 counts that element's sites, in the structure's order.", "The values with spin–orbit coupling rest on a further run, with no atom moved and the spins started along c. All the others leave it out.", "The magnetic orders were compared without spin–orbit coupling, which is strong on Rh, and can change which is lowest.", "r²SCAN can give a metal moments that are too large, or that the real one lacks, and can choose the wrong order."], "caution": "Some of these results are doubtful; see the notes after them.", "structure": {"cell": {"a": 10.346, "b": 10.414, "c": 11.307}, "sites": [["Sr", "8l", 0, 0.2972, 0.2336], ["Sr", "8m", 0.1888, 0, 0.171], ["Sr", "8n", 0.2913, 0.3186, 0], ["Rh", "4g", 0, 0.1303, 0], ["Rh", "4i", 0, 0, 0.3869], ["Sn", "2b", 0, 0.5, 0.5], ["Sn", "2d", 0.5, 0, 0.5]], "relaxed_in": "r²SCAN", "starting_structure": "a calculated one from the Alexandria database"}, "values": {"magnetic_order": "ferromagnetic", "kind_of_order_is_decided_in_this_method": true, "net_moment_μB_per_formula_unit": 1.15, "magnetisation_T": 0.044, "site_moments_μB": {"Sr1": 0.03, "Rh2": 0.32, "Sn1": 0.04, "Sn2": 0.06}, "spin_polarisation_at_fermi_level_percent": -43, "with_spin_orbit": {"sizes_of_spin_moments_μB": {"Rh": {"from": 0.13, "to": 0.32}}, "net_spin_moment_μB_per_formula_unit": 1.34}, "without_it_on_the_same_k_points": {"sizes_of_spin_moments_μB": {"Rh": {"from": 0.13, "to": 0.32}}, "net_spin_moment_μB_per_formula_unit": 1.35}, "list_of_orders": [{"order": "parallel spins", "energy_meV_per_magnetic_atom": 0}, {"order": "spins opposed in 1/4 of the Rh2–Rh2 pairs at 7.97 Å", "energy_meV_per_magnetic_atom": 28}, {"order": "spins opposed in half of the Rh2–Rh2 pairs at 7.97 Å", "energy_meV_per_magnetic_atom": 52}, {"order": "spins opposed in all of the Rh2–Rh2 pairs at 7.97 Å (0.2 μB on Rh)", "energy_meV_per_magnetic_atom": 101}]}, "ground_state": {"method": "r²SCAN", "program": "dft", "energy_above_hull_meV_per_atom": 39}, "notes_on_the_results": {"notes": ["By their coarse meshes of k-points, the list's energies can be several meV off.", "The polarisation is averaged over about 0.1 eV, and is negative since it favours the minority spin.", "This is the lowest state found from eight collinear starts. The list's distances and energies, per magnetic atom, are from rougher runs with fewer k-points, on the structure relaxed from parallel spins. With the two compared states relaxed and with the full k-points, the best other state of short period (spins opposed in half of the pairs at 7.97 Å) lies 48 meV per magnetic atom higher. Most of the moment lies outside the spheres of the atoms that count as magnetic, so these energies aren't couplings between those atoms' spins. An order that turns over less often, as with two layers up and two down, or unevenly, as with one spin in four, lies closer to parallel spins, at +28 meV per magnetic atom with the full k-points, but isn't counted as the best other state. The list leaves out the state without moments, which lies at +128. The atoms that count as magnetic here are half of the Rh."]}}